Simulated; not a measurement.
{"formula": "Sc2Mn17", "space_group": "P1", "property": "magnetic ground state among collinear orders", "method": {"name": "r²SCAN", "program": "dft", "known_error": "On metals of V to Ni other than oxides and halides in our tests, it told rightly whether a magnet has a net moment or is an antiferromagnet in 82 of 96, made strong magnets' net moments 14% too large on average, and gave moments to 13 of 22 that have no magnetic order. Its competing phases and elements may have used any of our builds. Put on one zero, their energies agreed within 0.13 meV per atom in nine of ten, but about one magnetic run in fifty ended in another state."}, "notes": ["The moments are spins alone, and a site's is that within a sphere whose radius is about 0.4 of its atom's shortest bond.", "A label such as Sc2 counts that element's sites, in the structure's order.", "Plain r²SCAN's moments in the antiferromagnetic metals that we tested were about right where the measured ones are large, but 1 to 2 μB too high where those are about 2 μB or less. Plain r²SCAN also gives moments, small or large, to many metals that have no magnetic order.", "r²SCAN's large moments on Mn made several metals' volumes over 5% too large in our tests."], "caution": "Some of these results are doubtful; see the notes after them.", "values": {"magnetic_order": "antiferromagnetic", "kind_of_order_is_decided_in_this_method": true, "net_moment_μB_per_formula_unit": 0.0, "site_moments_μB": {"Sc2": [0.05, -0.05], "Sc1": [0.06, -0.06], "Mn9": [3.73, -3.73], "Mn14": [3.62, -3.62], "Mn11": [3.13, -3.13], "Mn10": [3.14, -3.14], "Mn3": [3.29, -3.29], "Mn17": [3.65, -3.65], "Mn7": [3.51, -3.51], "Mn6": [3.52, -3.52], "Mn16": [3.57, -3.57], "Mn13": [3.6, -3.6], "Mn12": [3.6, -3.6], "Mn15": [3.57, -3.57], "Mn8": [3.41, -3.41], "Mn5": [3.58, -3.58], "Mn1": [3.52, -3.52], "Mn4": [3.64, -3.64], "Mn2": [3.55, -3.55]}, "list_of_orders": [{"order": "the ground state's order (spins opposed in all of the Mn–Mn pairs at 2.50 Å, 2/3 at 2.53 Å, 2/3 at 2.55 Å, half at 2.58 Å, 5/6 at 2.66 Å and 2/3 at 2.70 Å)", "energy_meV_per_magnetic_atom": -295}, {"order": "spins opposed in all of the Mn–Mn pairs at 2.50 Å, 2/3 at 2.53 Å, 2/3 at 2.55 Å, half at 2.58 Å, half at 2.66 Å and 5/8 at 2.70 Å", "energy_meV_per_magnetic_atom": -269}, {"order": "spins opposed in all of the Mn–Mn pairs at 2.50 Å, all at 2.53 Å, half at 2.55 Å, half at 2.58 Å, half at 2.66 Å and 5/8 at 2.70 Å", "energy_meV_per_magnetic_atom": -267}, {"order": "spins opposed in none of the Mn–Mn pairs at 2.50 Å, all at 2.53 Å, half at 2.55 Å, all at 2.58 Å, half at 2.66 Å and half at 2.70 Å", "energy_meV_per_magnetic_atom": -261}, {"order": "parallel spins on Mn with Sc opposed", "energy_meV_per_magnetic_atom": 0}]}, "structure": {"cell": {"a": 6.694, "b": 6.743, "c": 6.744, "alpha": 81.45, "beta": 82.94, "gamma": 82.01}, "sites": [["Sc", "1a", 0, 0, 0], ["Sc", "1a", 0.3356, 0.3292, 0.3403], ["Mn", "1a", 0.0031, 0.0133, 0.5416], ["Mn", "1a", 0.0197, 0.5362, 0.0191], ["Mn", "1a", 0.1712, 0.6766, 0.6737], ["Mn", "1a", 0.3061, 0.8496, 0.317], ["Mn", "1a", 0.3202, 0.3237, 0.8265], ["Mn", "1a", 0.3756, 0.6587, 0.9844], ["Mn", "1a", 0.3853, 0.958, 0.6784], ["Mn", "1a", 0.516, 0.0178, 0.03], ["Mn", "1a", 0.5701, 0.583, 0.5661], ["Mn", "1a", 0.6539, 0.186, 0.6684], ["Mn", "1a", 0.6632, 0.6671, 0.1785], ["Mn", "1a", 0.6793, 0.3648, 0.9637], ["Mn", "1a", 0.682, 0.9689, 0.3733], ["Mn", "1a", 0.756, 0.7688, 0.7821], ["Mn", "1a", 0.8206, 0.3252, 0.3116], ["Mn", "1a", 0.9723, 0.6677, 0.3765], ["Mn", "1a", 0.9822, 0.3597, 0.668]], "relaxed_in": "r²SCAN", "starting_structure": "a calculated one from the Alexandria database"}, "ground_state": {"method": "r²SCAN", "program": "dft", "energy_above_hull_meV_per_atom": 57}, "notes_on_the_results": {"notes": ["By their coarse meshes of k-points, the list's energies can be several meV off.", "The crystal's relaxation began in space group R-3m with 19 atoms in the primitive cell, and didn't keep that symmetry.", "Spins are opposed in all of the Mn11–Mn6 pairs at 2.47 Å and in all of the Mn10–Mn5 pairs at 2.47 Å.", "This is the lowest state found from 97 collinear starts. The list's distances and energies, per Mn, are from rougher runs with fewer k-points, on one structure from earlier in the search, far from the final one. With the two compared states relaxed and with the full k-points, this state lies 44 meV per Mn below the state that parallel spins led to. Some spins of a parallel start turned over by themselves, so there is no relaxed parallel state to compare with. The list leaves out further states, from −257 up.", "By our own fit to the orders' energies, the couplings compete. So a non-collinear order, which this search leaves out, is likely to be lower."]}}